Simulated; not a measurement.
{"formula": "Ti3Fe5B2", "space_group": "P4/mbm", "property": "a calculation that gave no result", "of": {"calculation": "magnetocrystalline anisotropy", "settings": {"functional": "r2SCAN", "self-consistent": false}}, "method": {"name": "magnetocrystalline anisotropy, for the crystal as relaxed in r²SCAN", "program": "dft"}, "notes": ["The remaining notes are on the crystal's structure and ground state.", "r²SCAN puts the magnetic metals Cr, Fe and Co too low in energy beside many of their compounds, so one that has been made can seem unstable, most of all where that element is among its competing phases.", "r²SCAN can give a metal moments that are too large, or that the real one lacks, and can choose the wrong order."], "caution": "The crystal's structure or ground state is in some doubt; see the notes after the results.", "structure": {"cell": {"a": 8.541, "c": 2.986}, "sites": [["Ti", "2a", 0, 0, 0], ["Ti", "4g", 0.1748, 0.6748, 0], ["Fe", "2c", 0, 0.5, 0.5], ["Fe", "8j", 0.0684, 0.2197, 0.5], ["B", "4g", 0.3789, 0.8789, 0]], "relaxed_in": "r²SCAN", "starting_structure": "a guess, made by putting other elements into another crystal's structure, and relaxing or resizing it with learned potentials"}, "ground_state": {"method": "r²SCAN", "program": "dft", "energy_above_hull_meV_per_atom": 169, "magnetic_order": "ferrimagnetic", "kind_of_order_is_decided_in_this_method": false}, "notes_on_the_results": {"notes": ["The anisotropy is not settled, since the spins' response to spin–orbit coupling comes out unstable. An unstable response may be the method's fault, or the calculated collinear order may be no minimum.", "The remaining notes are on the crystal's structure and ground state.", "The magnetic order is undecided, since the lowest states are too close to rank with confidence."]}, "run_times": {"this_calculation": ["r²SCAN single point with force-theorem magnetic anisotropy, stopped by an error, 3 runs (20 atoms, 162 k-points, spin-polarised): 38 s to 2.4 min each on 16 vCPUs, summing to 4.4 min."]}}